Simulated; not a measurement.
{"formula": "Ca4SiP4", "space_group": "P-43n", "property": "relaxed structure and formation energy", "method": {"name": "r²SCAN", "program": "dft", "known_error": "On compounds other than oxides and halides in our tests, it missed measured formation enthalpies by 0.06 eV per atom and volumes by 1.6% on average. Its competing phases and elements may have used any of our builds. Put on one zero, their energies agreed within 0.13 meV per atom in nine of ten, but about one magnetic run in fifty ended in another state."}, "notes": ["A learned potential took the relaxation's first steps, and DFT finished it. No distortion of lower symmetry was looked for, except any that an order of spins or orbitals brings, so the crystal may be unstable against one.", "The hull is built from a list of measured and predicted phases of these elements, in the same method. Most of those were relaxed by a learned potential and then loosely by DFT, which in a few left the potential's cell as it was.", "A label such as Ca1 counts that element's sites, in the structure's order.", "The formation energy is relative to fcc Ca, diamond Si and black P (measured enthalpies usually start from red P or else from white P, which lies higher).", "Our list of phases has no other structure of this formula, so none was compared.", "The relaxed crystal is itself among the listed phases, one from the Materials Project.", "The gap in r²SCAN is typically 20 to 30% too narrow, by our tests."], "values": {"formation_energy_eV_per_atom": -1.228, "energy_above_hull_meV_per_atom": 0, "cohesive_energy_eV_per_atom": 4.18, "band_gap_eV": 1.51, "gap_is_direct": true, "least_direct_gap_eV": 1.51, "density_g_per_cm3": 2.49, "volume_Å3_per_atom": 23.16, "magnetic_order": "none", "dimensions_of_bonding": 3, "is_polar": false, "nearest_neighbours_Å": {"Si–P": 2.25, "Ca–P": 2.91}, "neighbours": {"Ca1": "6 P (3 at 2.94 and 3 at 3.09 Å) and 1 Si at 2.99 Å [CaP₆ octahedron, angles 73 to 97°]", "Ca2": "6 P at 2.91 to 3.09 Å and 1 Si at 2.97 Å [CaP₆ octahedron, angles 72 to 102°]", "Si1": "4 P at 2.25 Å [SiP₄ tetrahedron]", "Si2": "4 P at 2.26 Å [SiP₄ tetrahedron, angles 107 to 114°]", "P1": "1 Si at 2.25 Å and 6 Ca (3 at 2.93 and 3 at 3.09 Å)", "P2": "1 Si at 2.26 Å and 6 Ca at 2.91 to 3.09 Å"}, "shortest_distances_of_other_pairs_Å": {"Ca–Ca": 3.79}, "lowest_mixture_of_other_formulas": [{"formula": "Ca5P4", "space_group": "Cmce", "share_of_atoms": 0.5, "formation_energy_eV_per_atom": -1.329, "structure_is_by_analogy": true}, {"formula": "Ca3Si2P4", "space_group": "P2_1/c", "share_of_atoms": 0.5, "formation_energy_eV_per_atom": -1.041, "structure_is_from": "the Materials Project"}], "energy_above_that_mixture_meV_per_atom": -43}, "structure": {"cell": {"a": 11.858}, "sites": [["Ca", "8e", 0.1457, 0.1457, 0.1457], ["Ca", "24i", 0.0956, 0.3548, 0.8663], ["Si", "2a", 0, 0, 0], ["Si", "6c", 0.25, 0.5, 0], ["P", "8e", 0.3905, 0.3905, 0.3905], ["P", "24i", 0.1076, 0.3537, 0.6179]], "relaxed_in": "r²SCAN", "before_relaxation": {"source": "a calculated one from the Materials Project", "space_group": "P-43n", "cell": {"a": 11.871}, "sites": [["Ca", "8e", 0.1456, 0.1456, 0.1456], ["Ca", "24i", 0.0955, 0.3548, 0.8666], ["Si", "2a", 0, 0, 0], ["Si", "6c", 0.25, 0.5, 0], ["P", "8e", 0.3907, 0.3907, 0.3907], ["P", "24i", 0.1074, 0.3532, 0.6179]]}}, "notes_on_the_results": {"notes": ["Through its 6 P, each Ca shares a face with 1 Si, edges with 12 Ca, and corners with 6 Ca (Ca–P–Ca 162 to 167°) and 3 Si. Through its 4 P, each Si shares faces with 4 Ca, and corners with 12 Ca.", "No moments survive from a start with parallel spins.", "The band gap is direct, at Γ."]}, "run_times": {"relaxation_and_ground_state": ["The learned potential PET-MAD, first guess at the structure, which DFT may not use (72 atoms): 18 s on 4 vCPUs (AMD EPYC).", "r²SCAN single point, 2 runs (72 atoms): 16 s (2×2×2 k-mesh, spin-polarised) and 52 s (32 k-points) on 16 vCPUs.", "r²SCAN relaxation (72 atoms, 2×2×2 k-mesh, 4 steps): 15 s on 16 vCPUs (AMD EPYC).", "r²SCAN single point with band energies, 3 runs (72 atoms, 2×2×2 k-mesh): from 14 s (bands at 6 k-points) to 17 s (bands at 2 k-points) on 16 vCPUs (AMD EPYC), summing to 48 s.", "Together these used 36 vCPU-minutes."]}}